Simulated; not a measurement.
{"formula": "Li3FeRhO5", "space_group": "P-1", "property": "magnetic ordering temperature, exchange couplings and magnons", "method": {"name": "r²SCAN+U (U = 2.5 eV on Fe) fit to collinear orders' energies, with a classical Monte Carlo", "program": "The DFT code and UppASD 6.0.2", "known_error": "On oxides and fluorides with a U it was mostly too low, and came within a quarter of the measured ordering temperature for 7 of 9 in our first test but only 1 of 11 in a second, where it gave 0.1 to 2 times the measured one, and it was far too high for a ferromagnetic iodide."}, "notes": ["The magnons are from linear spin-wave theory without anisotropy.", "The Curie–Weiss temperature is much rougher than an ordering temperature, and can have the wrong sign where couplings compete.", "A coupling's neighbours are the number of such pairs that an atom of its first site has, on average.", "With a U the couplings and magnons may still be too strong. Classical spins order too low, which can hide that in the temperature.", "The remaining notes are on the crystal's structure and ground state.", "r²SCAN+U can choose the wrong magnetic order, or give one to a crystal that really has none."], "caution": "The crystal's structure or ground state is in some doubt; see the notes after the results.", "structure": {"cell": {"a": 5.077, "b": 5.875, "c": 6.599, "alpha": 102.24, "beta": 97.5, "gamma": 106.66}, "sites": [["Li", "1a", 0, 0, 0], ["Li", "1c", 0, 0.5, 0], ["Li", "2i", 0.1987, 0.4033, 0.4002], ["Li", "2i", 0.3813, 0.7968, 0.811], ["Fe", "2i", 0.1946, 0.8931, 0.3904], ["Rh", "2i", 0.3975, 0.2994, 0.8021], ["O", "2i", 0.1008, 0.4329, 0.6971], ["O", "2i", 0.1006, 0.9561, 0.6939], ["O", "2i", 0.3099, 0.8498, 0.1156], ["O", "2i", 0.32, 0.3612, 0.0883], ["O", "2i", 0.4925, 0.2378, 0.5117]], "relaxed_in": "r²SCAN+U (U = 2.5 eV on Fe)", "starting_structure": "a guess, made by putting other elements into another crystal's structure, and relaxing or resizing it with learned potentials"}, "values": {"neel_temperature_K": 75, "mean_field_temperature_K": 169, "curie_weiss_temperature_K": 2.3, "model_keeps_the_order": true, "magnon_bandwidth_meV": 135, "fastest_magnon_speed_km_per_s": 4.8, "slowest_magnon_speed_km_per_s": 1.6, "mean_spins_with_what_they_induce_μB": {"Fe": 5.0, "Rh": 1.0}, "chief_couplings": [{"pair": "Fe–Rh", "distance_Å": 2.89, "neighbours": 1, "spins": "parallel", "J_meV": 4.7}, {"pair": "Fe–Rh", "distance_Å": 2.93, "neighbours": 1, "spins": "opposed", "J_meV": -22.6}, {"pair": "Fe–Rh", "distance_Å": 3.04, "neighbours": 1, "spins": "parallel", "J_meV": 2.9}, {"pair": "Fe–Rh", "distance_Å": 5.04, "neighbours": 1, "spins": "opposed", "J_meV": -0.46}, {"pair": "Fe–Rh", "distance_Å": 5.07, "neighbours": 1, "spins": "parallel", "J_meV": -2.6}, {"pair": "Fe–Rh", "distance_Å": 5.07, "neighbours": 1, "spins": "opposed", "J_meV": 1.7}, {"pair": "Fe–Rh", "distance_Å": 5.1, "neighbours": 1, "spins": "opposed", "J_meV": -0.6}, {"pair": "Fe–Rh", "distance_Å": 5.91, "neighbours": 1, "spins": "opposed", "J_meV": -0.38}, {"pair": "Fe–Rh", "distance_Å": 6.0, "neighbours": 1, "spins": "parallel", "J_meV": 0.21}, {"pair": "Fe–Rh", "distance_Å": 6.52, "neighbours": 1, "spins": "parallel", "J_meV": -0.5}, {"pair": "Rh–Rh", "distance_Å": 2.96, "neighbours": 1, "spins": "parallel", "J_meV": 18.0}, {"pair": "Rh–Rh", "distance_Å": 5.06, "neighbours": 1, "spins": "parallel", "J_meV": 1.0}, {"pair": "Rh–Rh", "distance_Å": 5.08, "neighbours": 2, "spins": "opposed", "J_meV": 1.3}, {"pair": "Rh–Rh", "distance_Å": 5.16, "neighbours": 1, "spins": "opposed", "J_meV": 1.1}, {"pair": "Rh–Rh", "distance_Å": 5.83, "neighbours": 1, "spins": "opposed", "J_meV": -0.8}, {"pair": "Rh–Rh", "distance_Å": 5.85, "neighbours": 1, "spins": "opposed", "J_meV": -7.5}, {"pair": "Rh–Rh", "distance_Å": 5.87, "neighbours": 2, "spins": "parallel", "J_meV": 0.42}, {"pair": "Fe–Fe", "distance_Å": 3.0, "neighbours": 1, "spins": "parallel", "J_meV": 7.0}, {"pair": "Fe–Fe", "distance_Å": 3.02, "neighbours": 1, "spins": "opposed", "J_meV": 4.9}, {"pair": "Fe–Fe", "distance_Å": 5.79, "neighbours": 1, "spins": "opposed", "J_meV": -0.44}, {"pair": "Fe–Fe", "distance_Å": 5.81, "neighbours": 1, "spins": "opposed", "J_meV": -3.3}, {"pair": "Fe–Fe", "distance_Å": 5.87, "neighbours": 2, "spins": "parallel", "J_meV": -0.25}, {"pair": "Fe–Fe", "distance_Å": 6.6, "neighbours": 2, "spins": "opposed", "J_meV": -0.25}]}, "ground_state": {"method": "r²SCAN+U", "program": "dft", "energy_above_hull_meV_per_atom": 13, "magnetic_order": "antiferromagnetic"}, "notes_on_the_results": {"notes": ["The couplings are from the energies of collinear orders, with the relaxed crystal held. 74 runs were made, in cells of up to 40 atoms, of which 19 are left out, for moments that changed their sizes or directions. The k-meshes have 60 to 120 points.", "They are fitted to E = −Σ J e·e over pairs of unit vectors, so a positive J favours parallel spins. There are 38 couplings, out to 6.6 Å, which take in those of longer bonds. Of the couplings, 15 are too small to tell from none, and taken as none. The fit has no separate term for 3 bonds within that reach, the shortest at 5.90 Å, so their couplings are either missing or taken in by others. The fit misses the energies by 0.20 meV per spin, where those energies span 35 meV per spin.", "All of one atom's couplings add up to: Fe +33.0, Rh +51.4 meV. In such a sum each counts as positive where it favours this order. In the model, parallel spins lie 24 meV per spin above this order, with the structure held.", "In the model this order is stable against every small turn, so no spiral, canting or other order lies lower.", "With the same couplings, quantum spins that all had one S would have mean-field and Curie–Weiss temperatures (S + 1)/S times as large as these classical ones. But the model's moments differ in size, and if the real spins do too, no such factor holds.", "The remaining notes are on the crystal's structure and ground state.", "The crystal has moments on Rh, which has no U, and in our tests on such compounds the gap in r²SCAN+U was typically a third of HSE06's.", "The ground state leaves out spin–orbit coupling, which is strong on Rh, and can change or remove the moments, and with them the order and any gap."]}, "run_times": {"this_property": ["r²SCAN+U single point, 74 runs (spin-polarised): from 10 s (40 atoms, 60 k-points) to 1.8 min (40 atoms, 64 k-points) on 16 vCPUs, summing to 53 min.", "UppASD, classical Heisenberg Monte Carlo temperature scan with the model's ground state and spin waves (8 spins and 74 couplings per cell, supercells of some thousands of spins): 16 s on 16 vCPUs (AMD EPYC).", "Together these used 14 vCPU-hours."]}}